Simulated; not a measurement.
{"formula": "VSbS4", "space_group": "C2/m", "property": "orbital make-up of the electronic states", "method": {"name": "r²SCAN+rVV10, with Löwdin's projections of the states", "program": "our DFT code", "known_error": "In our tests on 61 crystals, our DFT code and VASP agreed within 0.05 eV on a centre and 1 point on a share nine times in ten, but another choice of orbitals often changes a share by 10 to 60% of itself, and typically moves a centre by 0.1 eV, or by 0.3 for an early metal's d and 0.7 for a metal's p."}, "notes": ["Our DFT code projects the states on free atoms' orbitals, made orthogonal by Löwdin's method, and our own script averages over energy, so counts and shares are approximate.", "A shell's centre is the mean energy of the middle 80% of its filled states, over all its element's atoms, and its marks are the means around their 10% and 90% points. Its count includes its share of the bonds, so a formally empty shell has one too.", "Energies are from the valence-band top, and states are counted down to −17 eV. A shell may have gaps between its marks, so its centre is a mean and needn't be a level. Weight in a distant band can pull a mark far out, and the centre too.", "The shares of the highest filled and the lowest empty state are means over any states that are degenerate with them. Those within 0.3 eV can differ, since a flatter band nearby can outweigh that state.", "The rest of the states lies in shells that aren't named, such as most elements' outer s, or in no orbital, as between the atoms. Most metals' empty p shells aren't projected on, so their neighbours' counts and shares take in part of that weight.", "These states are calculated without spin–orbit coupling, which would split Sb 5p.", "The remaining notes are on the crystal's structure and ground state.", "Without a U, the gap in r²SCAN+rVV10 of a compound with moments on an open d shell can be several times too narrow.", "r²SCAN+rVV10 can choose the wrong magnetic order, or give one to a crystal that really has none."], "structure": {"cell": {"a": 13.086, "b": 3.503, "c": 6.252, "beta": 117.8}, "sites": [["V", "2a", 0, 0, 0], ["Sb", "2d", 0, 0.5, 0.5], ["S", "4i", 0.1236, 0, 0.8055], ["S", "4i", 0.3832, 0, 0.7258]], "relaxed_in": "r²SCAN+rVV10", "starting_structure": "a calculated one from the Alexandria database"}, "values": {"filled_shells": {"V 3d": {"electrons_per_atom": 3.6, "centre_eV": -1.78, "lower_mark_eV": -5.4, "upper_mark_eV": -0.1}, "Sb 5s": {"electrons_per_atom": 1.5, "centre_eV": -10.02, "lower_mark_eV": -14.8, "upper_mark_eV": -4.3}, "Sb 5p": {"electrons_per_atom": 2.4, "centre_eV": null, "lower_mark_eV": null, "upper_mark_eV": -2.6}, "S 3p": {"electrons_per_atom": 4.6, "centre_eV": -2.66, "lower_mark_eV": -5.4, "upper_mark_eV": -0.9}}, "shares_within_0.3_eV_of_the_valence_band_top_percent": {"V 3d": 62, "S 3p": 30, "Sb 5p": 3, "Sb 5s": 2, "the rest": 2}, "shares_within_0.3_eV_of_the_conduction_band_bottom_percent": {"V 3d": 74, "S 3p": 20, "Sb 5s": 3, "the rest": 4}, "shares_of_the_highest_filled_state_percent": {"V 3d": 83, "S 3p": 8, "Sb 5p": 7, "the rest": 1}, "shares_of_the_lowest_empty_state_percent": {"V 3d": 87, "S 3p": 9, "the rest": 3}}, "ground_state": {"method": "r²SCAN+rVV10", "program": "our DFT code", "energy_above_hull_meV_per_atom": 23, "magnetic_order": "antiferromagnetic"}, "notes_on_the_results": {"notes": ["Part of Sb 5p lies far down, among the s bands, which pull its lower mark down to −13.2 eV, and can pull its centre too, which comes out at −6.43 eV, so neither is given as a value."]}, "run_times": {"this_property": ["Our DFT code, r²SCAN+rVV10 single point with density of states (12 atoms, 180 k-points, 900-point k-mesh for the density of states, spin-polarised): 70 s on 16 vCPUs (AMD EPYC)."]}}